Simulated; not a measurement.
{"material": "amorphous Sn₄₉In₃₁Al₂₀ oxide", "nominal_atomic_percent": {"Al": 7.29, "In": 11.29, "O": 63.57, "Sn": 17.85}, "how_its_cells_were_made": "The learned potential PET-MAD-S 1.6 cooled 6 melts of about 99 atoms (starting temperature 3400 to 4100 K) at 74 to 89 K/ps, with its pressure corrected to DFT's, to 45% of their starting temperature, and then to 300 K in a few ps. VASP, in r²SCAN+rVV10 without spin, then relaxed each glass's atoms and volume at 0 K. Springs kept the hot anions from pairing. So fast a quench leaves more disorder than a real glass has, and the composition may really crystallise or unmix.", "cells": 6, "density": {"method": "The volume that VASP's r²SCAN+rVV10 gave after the learned potential's quench.", "known_error": "It was 4% from the measured density (root mean square) in 45 oxide glasses and dense films.", "g_per_cm3": 6.14}, "thermal_conductivity": {"method": "Calculated by the harmonic theory of Allen and Feldman, in r²SCAN+rVV10 without spin, by our plane-wave PAW DFT code. That relaxed each cell's atoms again at its volume, to 0.003 eV/Å, and found its force constants by perturbation theory, at 500 eV and Γ. They were interpolated to 4×4×4 wavevectors, with the long-ranged forces of the Born charges. A mode's diffusivity sums its couplings to the others by the heat flux, and we gave that sum's delta function a Gaussian's standard deviation of 1.1 to 1.2 meV, which is four spacings of the lower half of the modes. The modes have Bose–Einstein statistics, and the structure is frozen at every temperature. Anharmonicity, the long free paths of sound waves, any electrons' heat and a film's interfaces are left out.", "known_error": "It usually reads low, and it failed its check on films. For about 55 bulk oxide glasses at room temperature, it gave a median 0.8 of the measured value, and 0.65 to 1.1 for eight in ten. About a quarter of those were measured as diffusivities, which we multiplied by our own heat capacities. For 19 oxide and nitride films the median was 0.8 too, but that range was 0.5 to 1.6, and it predicted the changes between one laboratory's films no better than assuming none. In–Zn and In–Ga–Zn oxides read 0.45 to 0.75, and no oxide of Hf or Zr could be checked. Other temperatures are nearly unchecked, and the cold values can be much lower still, as Si₃N₄'s was at 100 K.", "numerical_tests": "In tests on three to fourteen oxide cells each, other k-points, a higher cutoff or HSE06 moved the value at 300 K by under 2%. Twice the atoms moved Al₂O₃'s by 2%, and SiO₂'s by −1 ± 8%. VASP's force constants, with our own sum, agreed within 3% in two cells.", "cautions": ["Some of these results are doubtful; see the notes after them."], "at_300_k_w_per_m_k": 0.787, "its_standard_error_over_the_cells": 0.008, "by_cell_at_300_k_w_per_m_k": {"1": 0.802, "2": 0.775, "3": 0.775, "4": 0.805, "5": 0.804, "6": 0.763}, "thermal_diffusivity_at_300_k_mm2_per_s": 0.32, "by_temperature_w_per_m_k": {"100 K": 0.414, "150 K": 0.559, "200 K": 0.662, "250 K": 0.735, "300 K": 0.787, "400 K": 0.852, "500 K": 0.888, "600 K": 0.91}, "notes_on_the_results": {"cautions": ["In cell 5, some interpolated modes away from Γ are imaginary, and are left out."]}}, "minimum_thermal_conductivity": {"method": "Cahill and Pohl's formula, for comparison, with the speeds of sound from Voigt's averages of VASP's r²SCAN+rVV10 elastic constants. For those a learned potential proposed how the ions follow a strain.", "known_error": "For about 75 oxides and nitrides, the value at 300 K was a median 1.0 times the measured one, and 0.7 to 1.6 for eight in ten. Such cells' Young's moduli average about a fifth under the measured ones, so the speeds are probably a tenth low.", "longitudinal_and_transverse_speeds_km_per_s": [5.44, 2.75], "at_300_k_w_per_m_k": 0.99, "at_high_temperature_w_per_m_k": 1.1}, "thermodynamics": {"method": "Our harmonic sums over the same r²SCAN+rVV10 modes of our DFT code, at constant volume.", "known_error": "They weren't checked against measurements. They leave out anharmonicity, expansion, the glass transition and the configurational entropy.", "heat_capacity_j_per_g_k": {"100 K": 0.163, "150 K": 0.246, "200 K": 0.312, "250 K": 0.363, "300 K": 0.4, "400 K": 0.449, "500 K": 0.477, "600 K": 0.494}, "vibrational_entropy_at_300_k_j_per_k_and_mole_of_atoms": 19.2, "zero_point_energy_mev_per_atom": 70.4}, "vibrations": {"method": "Our sums over the same harmonic r²SCAN+rVV10 modes and Allen–Feldman diffusivities of our DFT code, with the cells pooled. A participation ratio is 1 where all atoms share a mode's energy equally.", "known_error": "They weren't checked against measurements. In four cells of various glasses, VASP's wavenumbers agreed within about 5 cm⁻¹ (root mean square). So small a cell describes the lowest band poorly, and overstates a localised mode's participation ratio.", "columns": ["per cent of the modes", "their mean diffusivity in mm²/s", "per cent of the conductivity at 300 K", "their mean participation ratio at Γ", "per cent of the infrared intensity at Γ, by the Born charges of every cell"], "by_wavenumber_per_cm": {"0 to 50": [1.4, 1.017, 5.8, 0.16, 0.2], "50 to 100": [6.9, 0.512, 14.6, 0.22, 0.9], "100 to 150": [9.7, 0.43, 17.0, 0.28, 1.7], "150 to 200": [9.3, 0.382, 14.1, 0.36, 3.4], "200 to 250": [8.6, 0.31, 10.2, 0.39, 6.3], "250 to 300": [7.4, 0.264, 7.1, 0.38, 7.1], "300 to 350": [6.4, 0.239, 5.3, 0.36, 7.5], "350 to 400": [6.5, 0.22, 4.6, 0.31, 7.0], "400 to 450": [6.3, 0.229, 4.3, 0.31, 10.7], "450 to 500": [6.4, 0.255, 4.5, 0.3, 11.3], "500 to 550": [5.9, 0.24, 3.6, 0.27, 9.3], "550 to 600": [5.3, 0.232, 2.9, 0.25, 9.0], "600 to 650": [5.3, 0.214, 2.4, 0.22, 7.6], "650 to 700": [4.9, 0.206, 1.9, 0.2, 7.1], "700 to 750": [4.0, 0.156, 1.0, 0.14, 4.1], "750 to 800": [3.0, 0.109, 0.5, 0.1, 3.1], "800 to 850": [1.9, 0.072, 0.2, 0.05, 2.6], "850 to 900": [0.6, 0.036, 0.0, 0.03, 0.8], "900 to 950": [0.3, 0.025, 0.0, 0.02, 0.4]}}, "dielectric_response": {"method": "Perturbation theory in r²SCAN+rVV10 by our DFT code, on a shifted 2×2×2 mesh, with the ions' part from the harmonic modes at Γ. One soft mode can dominate that part in a cell, so these are medians over every cell.", "known_error": "These weren't themselves checked against measurements. In 356 oxide cells both constants were a median 2% above those of a method in VASP, whose static constant erred by about 25% against measured oxides. That one was 1.6 to 1.8 times too high for five of nine films with much La or Zr, and only 0.4 to 0.6 of the four highest measured constants, those of Nb₂O₅, SrTa₂O₆, LaLuO₃ and a bismuth borate.", "electronic_dielectric_constant": 4.09, "static_dielectric_constant": 14.4, "mean_born_charges_e": {"Al": 2.91, "In": 3.33, "O": -2.06, "Sn": 4.02}}, "run_times": ["r²SCAN+rVV10 relaxation, perturbation theory with a field and Allen–Feldman sums in our DFT code, 6 runs (96 to 104 atoms): 515 to 724 s each on 16 vCPUs (AMD EPYC)."]}